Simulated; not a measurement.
{"formula": "CaIn2Se4", "space_group": "Cmcm", "property": "relaxed structure and formation energy", "method": {"name": "r²SCAN+rVV10", "program": "dft"}, "notes": ["A learned potential took the relaxation's first steps, and DFT finished it. No distortion of lower symmetry was looked for, except any that an order of spins or orbitals brings, so the crystal may be unstable against one.", "The hull is built from a list of measured and predicted phases of these elements, in the same method. Most of those were relaxed by a learned potential and then loosely by DFT, which in a few left the potential's cell as it was.", "A label such as Se1 counts that element's sites, in the structure's order.", "The formation energy is relative to fcc Ca, fcc In and trigonal Se."], "caution": "Some of these results are doubtful; see the notes after them.", "values": {"formation_energy_eV_per_atom": -1.115, "energy_above_hull_meV_per_atom": 34, "cohesive_energy_eV_per_atom": 3.73, "band_gap_eV": 0.52, "gap_is_direct": false, "least_direct_gap_eV": 0.78, "density_g_per_cm3": 5.64, "volume_Å3_per_atom": 24.64, "magnetic_order": "none", "dimensions_of_bonding": 3, "is_polar": false, "nearest_neighbours_Å": {"In–Se": 2.63, "Ca–Se": 2.88}, "neighbours": {"Ca": "8 Se (2 at 2.88, 4 at 3.06 and 2 at 3.53 Å)", "In": "6 Se at 2.63 to 2.86 Å [InSe₆ octahedron, angles 86 to 95°]", "Se1": "4 In at 2.86 Å and 2 Ca at 3.53 Å", "Se2": "2 In at 2.63 Å and 2 Ca at 2.88 Å", "Se3": "3 In (1 at 2.65 and 2 at 2.81 Å) and 2 Ca at 3.06 Å"}, "shortest_distances_of_other_pairs_Å": {"In–In": 3.99}, "lowest_mixture_of_other_formulas": [{"formula": "In2Se3", "space_group": "I4_1/amd", "share_of_atoms": 0.714, "formation_energy_eV_per_atom": -0.674, "structure_is_by_analogy": true}, {"formula": "CaSe", "space_group": "Fm-3m", "share_of_atoms": 0.286, "formation_energy_eV_per_atom": -2.337, "structure_is_from": "the Materials Project"}], "energy_above_that_mixture_meV_per_atom": 34}, "structure": {"cell": {"a": 4.023, "b": 13.248, "c": 12.947}, "sites": [["Ca", "4c", 0, 0.1056, 0.25], ["In", "8f", 0, 0.3616, 0.0682], ["Se", "4a", 0, 0, 0], ["Se", "4c", 0, 0.4504, 0.25], ["Se", "8f", 0, 0.2783, 0.6175]], "relaxed_in": "r²SCAN+rVV10", "before_relaxation": {"source": "a calculated one from the Alexandria database", "space_group": "Cmcm", "cell": {"a": 4.088, "b": 13.47, "c": 13.033}, "sites": [["Ca", "4c", 0, 0.1045, 0.25], ["In", "8f", 0, 0.3616, 0.0679], ["Se", "4a", 0, 0, 0], ["Se", "4c", 0, 0.4515, 0.25], ["Se", "8f", 0, 0.2786, 0.6183]]}}, "notes_on_the_results": {"notes": ["With a gap as narrow as this crystal's, r²SCAN+rVV10 can put the wrong valley lowest, as it does in Ge.", "Through its 8 Se, Ca shares faces with 2 Ca, edges with 10 In, and corners with 2 Ca and 4 In. Through its 6 Se, In shares edges with 5 Ca and 5 In, and corners with 2 Ca and 3 In (In–Se–In 127 to 180°).", "Another structure of this formula, one built by analogy with a form of CaAl₂Se₄, in space group Cccm, lies 10 meV per atom below the crystal. That structure has a formation energy of −1.125 eV per atom and 27.4 Å³ per atom, and is listed with 14 atoms in its primitive cell. On its own mesh of k-points, that structure's gap is 2.1 eV in r²SCAN+rVV10.", "No moments survive from a start with parallel spins.", "The band gap is indirect, from a point near k = (0.19, 0, 0) to the zone-boundary point k = (0.5, 0.5, 0). The least direct gap lies at the zone-boundary point k = (0.5, 0.5, 0). Here k is in the reciprocal axes of the conventional cell.", "At its size, the gap in r²SCAN+rVV10 is typically 20 to 40% too narrow, by our tests, and can be under half the real one."], "on_the_method": {"known_error": "On compounds with a large volume per atom in our tests, it missed measured formation enthalpies by 0.06 eV per atom and volumes by 1.7% on average. Its competing phases and elements may have used any of our builds. Put on one zero, their energies agreed within 0.13 meV per atom in nine of ten, but about one magnetic run in fifty ended in another state."}}, "run_times": {"relaxation_and_ground_state": ["The learned potential PET-MAD, first guess at the structure, which DFT may not use (14 atoms): 10 s on 4 vCPUs (Intel Xeon).", "r²SCAN+rVV10 single point, 2 runs (14 atoms): 16 s (24 k-points, spin-polarised) and 27 s (108 k-points) on 4 vCPUs.", "r²SCAN+rVV10 relaxation (14 atoms, 80 k-points, 6 steps): 11 s on 16 vCPUs (AMD EPYC).", "r²SCAN+rVV10 single point with band energies, 2 runs (14 atoms, 80 k-points): 11 s (bands at 36 k-points) and 17 s (bands at 86 k-points) on 16 vCPUs (AMD EPYC).", "Together these used 14 vCPU-minutes."]}}